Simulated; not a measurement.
{"formula": "NdIr3B2", "space_group": "P6/mmm", "property": "Bader charges", "method": {"name": "r²SCAN, with Bader's analysis of the density", "program": "our DFT code", "known_error": "In our tests on ten compounds of lanthanides with 4f in the core, our DFT code's charge on the lanthanide was 0.03 to 0.08 e higher than VASP's, and no other element's differed by more."}, "notes": ["A Bader charge is not an oxidation state: in a salt it's usually smaller, and in an alloy it also counts how the atoms share the space.", "Our own script averages the atoms' charges, and gives any maximum of the density on a bond between two like atoms of a non-metal or metalloid to those atoms.", "Electrons between the atoms, as in an electride, count as an atom's unless the density has a maximum there.", "The values leave out spin–orbit coupling.", "The remaining notes are on the crystal's structure and ground state.", "Nd is calculated as trivalent, with its 4f electrons held in the core, so their moment and levels are left out. Its PAW file is pslibrary's, regenerated with an added f projector that was set by agreement with VASP.", "The ground state's values with spin–orbit coupling are our DFT code's without it, plus the changes that VASP finds in r²SCAN, since our DFT code can't add it with our PAW files that hold 4f electrons in the core."], "values": {"mean_charges_e": {"Nd": 1.64, "Ir": -0.56, "B": 0.02}, "mean_basin_volumes_Å3": {"Nd": 16.5, "Ir": 17.2, "B": 7.1}}, "structure": {"cell": {"a": 5.518, "c": 3.119}, "sites": [["Nd", "1a", 0, 0, 0], ["Ir", "3g", 0.5, 0, 0.5], ["B", "2c", "1/3", "2/3", 0]], "relaxed_in": "r²SCAN", "starting_structure": "a calculated one from the Materials Project"}, "ground_state": {"method": "r²SCAN", "program": "our DFT code", "energy_above_hull_meV_per_atom": 31, "magnetic_order_without_4f_moments": "none"}, "run_times": {"this_property": ["Our DFT code, r²SCAN single point with Bader charges (6 atoms, 1,296 k-points): 27 s on 4 vCPUs (AMD EPYC)."]}}